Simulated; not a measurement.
{"formula": "BiVO4", "space_group": "Pbcn", "property": "point defect", "of": {"defect": "Ni on V's site"}, "method": {"name": "HSE06 supercell at one k-point, with the atoms held where r²SCAN left them after a search in PBEsol, and corrected for its size", "program": "VASP 6.6.1, with our DFT code for the band gap and the permittivities, and pydefect 0.10.1 for the correction", "known_error": "Twelve levels of V to Ni in five semiconductors, none an oxide or halide, lay 0.2 eV too near the valence band on average and up to 0.75."}, "notes": ["Where Ni has a partly filled d or f shell, its levels are less sure, since its structures and spins come from semilocal functionals, and a hybrid too can misplace such a shell.", "Only the nearest neighbours are listed, so longer bonds may be left out.", "In such a compound of Bi and V, HSE06's gap may be too wide as well as too narrow, and the levels' depths err with it.", "The remaining notes are on the crystal's structure and ground state.", "A real form can lie above another if it is made at high pressure or temperature. DFT can also misrank two forms, as r²SCAN puts rutile above anatase, and hcp Co above bcc.", "With spin–orbit coupling a gap in r²SCAN is usually too narrow, so it needn't be nearer the real one than the gap without."], "caution": "Some of these results are doubtful; see the notes after them.", "structure": {"cell": {"a": 5.023, "b": 11.979, "c": 5.307}, "sites": [["Bi", "4c", 0, 0.1148, 0.25], ["V", "4c", 0, 0.3935, 0.25], ["O", "8d", 0.1467, 0.3076, 0.0436], ["O", "8d", 0.2442, 0.0343, 0.9154]], "relaxed_in": "r²SCAN", "starting_structure": "a measured one from the Crystallography Open Database"}, "values": {"host_band_gap_eV": 3.73, "stable_charges": [2, -2, -3], "further_charges_may_be_stable": true, "transition_levels": [{"charges": "+2/-2", "above_valence_band_eV": 1.07, "below_conduction_band_eV": 2.66}, {"charges": "-2/-3", "above_valence_band_eV": 1.56, "below_conduction_band_eV": 2.17}]}, "ground_state": {"method": "r²SCAN", "program": "our DFT code", "energy_above_hull_meV_per_atom": 8, "magnetic_order": "none"}, "notes_on_the_results": {"notes": ["Charges from +3 to −3 were calculated, in a supercell of 96 atoms whose images lie 10.6 Å apart. There, at one mean-value k-point, away from Γ, VASP relaxed 36 defect structures with PBEsol, and then, with r²SCAN, the best at each charge that the defect held. A relaxation stops, often at its first step in the second functional, once it is predicted to gain under 4 meV more in the first or 8 meV in the second, and that gain is counted. One that runs out of steps may have up to 50 meV left. The size correction (after Kumagai and Oba) uses a static permittivity taken as 34 to 189 by axis. In our DFT code's perturbation theory with r²SCAN a polar vibration is too near zero in frequency to fix the permittivity, and that vibration is taken as real and very soft.", "VASP then ran HSE06 on seven of the defect's structures and on the perfect cell, with the atoms held. Those are the states that were stable in r²SCAN or might become so, with any other spin that lay lowest in PBEsol but that neither of the two could hold, and the hybrid hasn't tested any other charge. The valence-band top is the perfect cell's highest level, moved by r²SCAN's step from its k-point to the true top, and the gap of 3.7 eV is HSE06's by our DFT code. These values leave out spin–orbit coupling, which narrows the ground state's gap by 0.16 eV.", "As the Fermi level rises through the gap, the defect's charge goes from +2 to −2, then −3. (+2/−2) lies 1.07 eV above the valence-band top and 2.66 eV below the conduction-band bottom. It takes more than one electron at once (negative U), and there the charge +1 lies 0.05 eV higher, 0 lies 1.08 eV higher and −1 lies 0.43 eV higher. (−2/−3) lies 1.56 eV above the valence-band top and 2.17 eV below the conduction-band bottom.", "Counting from the valence-band top, the study from r²SCAN's energies, in the same gap, has (+2/−1) at 1.06 eV; (−1/−2) at 1.28 eV; (−2/−3) at 1.98 eV.", "At a charge of −3, with two unpaired electrons and 87% of the atoms' spin on one Ni, it has 4 O at 1.90 to 1.99 Å, where V had 4 O at 1.67 to 1.78 Å, and lies 0.4 Å off the site. At a charge of −2, with three unpaired electrons and 71% of the atoms' spin on one Ni, it has 4 O at 1.86 Å, where V had 4 O at 1.67 to 1.78 Å. At a charge of +2, with one unpaired electron and 82% of the atoms' spin on two O, it has 6 O at 1.82 to 1.92 Å, where V had 4 O at 1.67 to 1.78 Å, and lies 0.9 Å off the site, and 4 O atoms have moved 0.6 to 0.7 Å off their sites, and two O have formed a bond of 1.31 Å.", "At a charge of +2, HSE06 leaves a force of 1.4 eV/Å, net of any in the perfect cell, on an atom, so that state might gain up to some tenths of an eV by relaxing.", "In r²SCAN another spin lay about as low at a charge of −1 and −2. The hybrid may not have been run with that spin, so such a charge may be more stable than it seems here.", "The remaining notes are on the crystal's structure and ground state.", "The crystal lies 8 meV per atom above another structure of this formula, one from the Materials Project in space group I4_1/a.", "Without spin–orbit coupling, a wide gap in r²SCAN of an oxide of Bi is typically within about 10% of the measured edge of absorption."]}, "run_times": {"this_property": ["Our DFT code, r²SCAN single point (24 atoms, 32 k-points): 13 s on 4 vCPUs (Intel Xeon 6975P-C).", "Our DFT code, HSE06 single point with band energies (24 atoms, 36 k-points, bands at 6 k-points): 3.5 min on 16 vCPUs (AMD EPYC).", "Our DFT code, r²SCAN single point with band energies (24 atoms, 64 k-points, bands at 4 k-points): 14 s on 4 vCPUs (AMD EPYC 9R45).", "Our DFT code, r²SCAN DFPT Γ-point phonons, permittivity and Born charges with their ground state (24 atoms, 48 k-points, further k-points of its own for the field's response): 6.5 min on 16 vCPUs (Intel Xeon).", "Our DFT code, r²SCAN DFPT Γ-point phonons with their ground state (24 atoms, 192 k-points): 4.4 min on 16 vCPUs (Intel Xeon).", "pydefect, finite-size charge corrections, 58 runs: 2 to 4 s each on 4 vCPUs, summing to 2.5 min.", "Its runs, timed or not, include those on the perfect crystal, and the semilocal search for the defect's structures."]}}